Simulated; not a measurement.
{"formula": "GeTaS2", "space_group": "P6_3/mmc", "property": "band gap", "method": {"name": "HSE06, without phonons or spin–orbit coupling, but for the values that name the coupling", "program": "dft", "known_error": "In our tests HSE06 closed several narrow gaps, of up to 0.3 eV, and an optical one of 0.75 eV. A zero can also be false where the real crystal has a lower symmetry."}, "notes": ["The calculation keeps the crystal's symmetry, so it could miss a gap that needs orbitals or charges to order, or atoms to pair."], "values": {"band_gap_eV": 0.0, "band_gap_with_spin_orbit_eV": 0.0}, "structure": {"cell": {"a": 3.271, "c": 16.858}, "sites": [["Ge", "2a", 0, 0, 0], ["Ta", "2c", "1/3", "2/3", 0.25], ["S", "4e", 0, 0, 0.1568]], "relaxed_in": "r²SCAN", "starting_structure": "a calculated one from the Alexandria database"}, "ground_state": {"method": "r²SCAN", "program": "dft", "energy_above_hull_meV_per_atom": 130, "band_gap_eV": 0.0, "band_gap_with_spin_orbit_eV": 0.0, "magnetic_order": "none"}, "notes_on_the_results": {"notes": ["When HSE06 is made self-consistent with spin–orbit coupling, there is still no gap."]}, "run_times": {"this_property": ["HSE06 single point with band energies (8 atoms, 128 k-points, bands at 6 k-points): 17 s on 16 vCPUs (AMD EPYC).", "HSE06 single point (8 atoms, 128 k-points): 13 s on 16 vCPUs (AMD EPYC).", "r²SCAN+SOC single point with band energies (8 atoms, 200 k-points, with a search for the band edges over many further k-points): 8 s on 16 vCPUs (AMD EPYC).", "HSE06+SOC single point with band energies (8 atoms, 128 k-points, bands at 1 k-point): 87 s on 16 vCPUs (AMD EPYC).", "Together these used 33 vCPU-minutes."]}}